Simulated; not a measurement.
{"material": "Er₅Ga₃ on ZnO(0001)", "family": "contacts to zinc oxide and gallium oxide", "design": {"semiconductor": "ZnO", "face": "(0001)", "contact": "Er5Ga3"}, "name": "Er₅Ga₃ on ZnO(0001)", "semiconductor": "ZnO", "semiconductor_face": "(0001)", "contact": "Er5Ga3", "contact_structure": "relaxed from COD 1525047", "contact_space_group": "P6_3/mcm", "spin": "none, so any magnetic order is left out", "terminating_element": null, "segregated_element": null, "method": "Periodic cells of alternating semiconductor and contact, each with two interfaces and its own orientation of the contact, which takes the strain. The learned potential PET-MAD chose each cell's endings and arrangement. Our DFT code then relaxed all but the semiconductor's middle in r²SCAN (PAW, 480 eV). A barrier joins r²SCAN's Fermi level to the bulk's HSE06 band edges through the electrostatic potential in that middle, with spin–orbit coupling in the valence edge. It is the named face's, and the interface energy is the mean of that face's and the opposite one's. The interface energy is against the bulk semiconductor and the strained contact, whose strain energy is the learned potential's, at the chemical potentials given, which are in the middle of any range that is left free, and against the pure element for any added atoms. That with no reservoir has each cell at the potentials that favour it least, of those that the two crystals allow. A relaxation has settled once its forces are under 0.12 eV/Å and the next step promises under 0.03 eV, or once they are under 0.35 eV/Å and two steps have gained under 0.03 eV.", "check_against_measurements": {"summary": "This method failed its comparison with measurements on such contacts. Against published electron barriers of 28 contacts on ZnO and β-Ga₂O₃, it was 0.57 eV off (root mean square), and 0.28 eV too low on average. The difference between two contacts was 0.75 eV off, which is worse than the 0.25 eV of predicting none, as it makes barriers vary with the metal far more than measured ones do. Compounds and interface energies are unchecked. That comparison came before the search was made to favour stoichiometric faces, and a rerun of most of its cases was still worse than predicting none. The calculated gaps of ZnO and β-Ga₂O₃ are only 2.50 and 4.19 eV, against a measured 3.35 (as quoted in Allen's thesis, University of Canterbury, 2008) and 4.88 (as quoted by Mock et al., Physical Review B 96, 245205, 2017), so hole barriers are probably too low. So these values are this method's, and aren't known to be a real contact's.", "properties": {}}, "known_limit": "Where our DFT code holds a lanthanide's 4f shell in the core, it uses pslibrary's PAW files with an added f projector. That projector was set by agreement with VASP, so a repeat in VASP isn't wholly independent.", "notes": ["on this polar face the barrier is rough, as the potential's slope in the semiconductor's middle is followed in a straight line to the face", "the 4f electrons of Er are held in the core, as for a trivalent atom", "every interface is clean and at 0 K; the search lets the outer 3 to 4 Å of each crystal mix, which for a reactive metal can take up most or all of the contact, as that may be only 11 Å thick", "the search is short and can miss the lowest arrangement, and the barriers have no image lowering or band bending", "the k-mesh is shifted to leave out the zone's centre, so states at a band's very edge aren't sampled; a negative barrier means that the Fermi level lies in the band, and its size is rough", "VASP supplied the band edges' small steps from the k-mesh to the true extrema, and the spin–orbit shift", "the learned potential was given Y in place of Er", "in choosing the cells, any more or less O than a stoichiometric face has was priced at whichever end of the semiconductor's range of chemical potentials favours it least", "the search could add or remove outer atoms, so the element that meets the contact needn't be the one that usually ends this face"], "caution": "Some of these results are doubtful; see the notes after them.", "electron_barrier_eV": -0.6, "hole_barrier_eV": 3.1, "hse06_band_gap_eV": 2.5, "interface_energy_J_per_m2": -5.53, "interface_energy_with_no_reservoir_J_per_m2": -3.61, "values_are": "means over the cells", "cells_without_a_result": 0, "barrier_standard_error_eV": 0.27, "barrier_standard_error_is": "from the 0.27 eV by which such a contact's cells usually scatter", "chemical_potentials_against_the_elements_eV": {"Zn": -1.64, "O": -1.64, "Er": -0.46, "Ga": -0.77}, "cells": [{"contact_face": "(0001)", "contact_strains_percent": [1.0, 1.0], "area_angstrom2": 63.6, "formula": "Er28Ga14O71Zn63", "electron_barrier_eV": -0.6, "hole_barrier_eV": 3.1, "interface_energy_J_per_m2": -5.53, "rough_electron_barrier_at_the_opposite_face_eV": -0.52, "depth_of_the_deepest_atom_whose_bonding_differs_from_the_bulks_angstrom": 5.5, "k_mesh": [4, 4, 1], "largest_force_eV_per_angstrom": 0.193, "relaxation_settled": false, "thickest_mixed_layer_angstrom": 5.2, "contact_atoms": 42, "contact_atoms_over_3.6_angstrom_from_the_semiconductors": 17, "structure_from_the_learned_potential": {"lattice_angstrom": [[-1.619, 8.415, 0.0], [-6.478, -5.61, 0.0], [-1.608, -5.257, 41.879]], "species": ["Ga", "Ga", "Ga", "Er", "Er", "Er", "O", "Zn", "Ga", "Ga", "Er", "O", "Zn", "Er", "Er", "O", "Er", "Zn", "Zn", "O", "O", "O", "O", "Er", "Er", "Zn", "Er", "Zn", "Zn", "O", "O", "O", "O", "O", "O", "O", "Zn", "Zn", "Zn", "Zn", "Zn", "Zn", "Zn", "O", "O", "O", "O", "O", "O", "O", "Zn", "Zn", "Zn", "Zn", "Zn", "Zn", "Zn", "O", "O", "O", "O", "O", "O", "O", "Zn", "Zn", "Zn", "Zn", "Zn", "Zn", "Zn", "O", "O", "O", "O", "O", "O", "O", "Zn", "Zn", "Zn", "Zn", "Zn", "Zn", "Zn", "O", "O", "O", "O", "O", "O", "O", "Zn", "Zn", "Zn", "Zn", "Zn", "Zn", "Zn", "O", "O", "O", "O", "O", "O", "O", "Zn", "Zn", "Zn", "Zn", "Zn", "Zn", "Zn", "Zn", "Zn", "Zn", "Zn", "Zn", "Zn", "O", "O", "O", "Zn", "O", "O", "O", "O", "Zn", "Zn", "Zn", "Zn", "Zn", "O", "Zn", "O", "Zn", "O", "O", "O", "O", "Er", "Er", "Er", "O", "Er", "O", "O", "O", "O", "O", "Ga", "O", "Er", "Er", "Er", "O", "Ga", "O", "Er", "Ga", "Er", "Er", "Er", "Ga", "Ga", "Ga", "Er", "Er", "Er", "Er", "Ga", "Er", "Ga", "Ga", "Er", "Er"], "cartesian_positions_angstrom": [[-6.422, -3.586, -17.085], [-2.297, -2.085, -16.922], [-5.697, 0.693, -16.312], [-1.486, 4.332, -16.008], [-2.758, 1.029, -16.261], [-5.085, 3.701, -16.261], [-3.169, 3.027, -15.327], [-7.159, 1.598, -14.605], [-4.908, -2.216, -15.16], [0.028, 1.091, -14.788], [-2.02, -1.346, -14.146], [-3.172, 0.464, -13.961], [-1.442, 5.163, -13.258], [-2.978, 2.508, -13.132], [-5.053, -0.075, -12.812], [-5.047, 2.397, -12.623], [-4.553, -3.964, -12.489], [-3.394, 5.393, -11.93], [-1.746, 7.254, -11.799], [-6.64, 0.287, -11.16], [-3.819, 0.562, -10.956], [-7.118, 3.162, -10.965], [-5.043, -2.054, -11.32], [-0.363, 4.043, -10.097], [-5.534, 1.874, -10.204], [-2.659, 2.031, -10.121], [-3.264, -1.322, -10.048], [-3.711, 4.237, -9.965], [-0.577, 1.051, -10.188], [-1.496, 4.642, -8.204], [-1.77, -0.918, -8.272], [-4.779, 4.739, -8.268], [-4.926, -0.986, -8.447], [-6.434, 1.902, -8.152], [-3.346, 1.825, -8.103], [-6.484, -3.702, -8.298], [-3.103, 5.65, -7.546], [-1.676, 8.392, -7.61], [-4.857, -2.866, -7.564], [-1.66, 2.748, -7.481], [-6.424, 0.052, -7.453], [-4.862, 2.924, -7.399], [-3.296, 0.017, -7.394], [-4.858, -2.811, -5.611], [-6.465, 0.005, -5.532], [-3.26, -0.018, -5.488], [-4.867, 2.835, -5.482], [-0.015, -0.0, -5.633], [-1.62, 2.792, -5.54], [-3.211, 5.616, -5.589], [-6.47, -3.761, -4.902], [-1.618, 4.663, -4.889], [-4.88, -0.973, -4.87], [-6.507, 1.889, -4.888], [-1.6, -0.939, -4.891], [-3.246, 1.874, -4.874], [-4.841, 4.724, -4.887], [-6.478, -3.74, -2.929], [-1.619, 4.675, -2.929], [-4.858, -0.935, -2.929], [-6.478, 1.87, -2.929], [-1.619, -0.935, -2.929], [-3.239, 1.87, -2.929], [-4.858, 4.675, -2.929], [-4.858, -2.805, -2.296], [-6.478, 0.0, -2.296], [-3.239, 0.0, -2.296], [-4.858, 2.805, -2.296], [0.0, 0.0, -2.296], [-1.619, 2.805, -2.296], [-3.239, 5.61, -2.296], [-4.858, -2.805, -0.316], [-6.478, 0.0, -0.316], [-3.239, 0.0, -0.316], [-4.858, 2.805, -0.316], [0.0, 0.0, -0.316], [-1.619, 2.805, -0.316], [-3.239, 5.61, -0.316], [-6.478, -3.74, 0.316], [-1.619, 4.675, 0.316], [-4.858, -0.935, 0.316], [-6.478, 1.87, 0.316], [-1.619, -0.935, 0.316], [-3.239, 1.87, 0.316], [-4.858, 4.675, 0.316], [-6.478, -3.74, 2.296], [-1.619, 4.675, 2.296], [-4.858, -0.935, 2.296], [-6.478, 1.87, 2.296], [-1.619, -0.935, 2.296], [-3.239, 1.87, 2.296], [-4.858, 4.675, 2.296], [-4.858, -2.805, 2.929], [-6.478, 0.0, 2.929], [-3.239, 0.0, 2.929], [-4.858, 2.805, 2.929], [0.0, 0.0, 2.929], [-1.619, 2.805, 2.929], [-3.239, 5.61, 2.929], [-4.875, -2.827, 4.953], [-6.475, 0.026, 4.9], [-3.244, -0.011, 5.002], [-4.836, 2.766, 5.053], [-0.015, 0.043, 4.919], [-1.606, 2.833, 4.948], [-3.263, 5.614, 4.886], [-6.52, -3.708, 5.816], [-1.631, 4.71, 5.742], [-4.891, -0.951, 5.378], [-6.523, 1.881, 5.444], [-1.599, -0.944, 5.415], [-3.156, 1.858, 5.642], [-4.857, 4.661, 5.416], [-3.036, 5.304, 7.811], [-6.813, -0.333, 7.849], [-6.489, -5.582, 7.944], [-5.141, -3.153, 7.962], [-4.864, 2.643, 8.057], [-1.44, 2.469, 8.088], [-3.24, 1.635, 7.717], [-6.519, 1.645, 8.423], [-4.887, 4.567, 8.408], [-3.329, -0.196, 8.465], [-5.052, -1.184, 8.436], [-1.566, -1.142, 8.473], [-1.721, 4.208, 8.929], [-6.514, -4.015, 9.242], [-6.602, 1.662, 10.387], [-4.692, 4.747, 10.416], [-1.553, -1.483, 10.426], [-5.258, -1.273, 10.423], [-2.057, 4.406, 10.783], [-3.329, -0.253, 10.716], [-7.13, -4.217, 11.006], [-5.184, 2.874, 11.148], [-3.784, 1.553, 11.306], [-6.677, -0.202, 11.259], [-8.174, 2.362, 11.475], [-4.542, -2.741, 11.519], [-2.072, 2.57, 11.586], [-1.35, 6.194, 13.018], [-6.281, 3.928, 12.923], [-3.312, -1.233, 12.872], [-3.858, 0.857, 13.396], [-2.201, 2.411, 13.835], [-6.551, -3.938, 13.754], [-1.765, 4.484, 14.318], [-6.581, 2.013, 14.14], [-1.487, -1.381, 14.187], [-3.927, -2.837, 14.296], [-5.008, 1.273, 14.952], [-3.981, 2.942, 15.257], [-3.637, 5.186, 15.484], [-5.905, -2.548, 15.497], [-0.23, 0.001, 15.574], [-1.401, 1.867, 15.914], [-5.033, -0.24, 16.966], [-6.792, 4.126, 16.481], [-3.046, 2.121, 17.242], [-1.295, 6.306, 17.579], [-3.206, -1.002, 19.123], [-6.826, -1.622, 19.245], [-6.254, 3.905, 18.51], [-1.078, 1.129, 19.535], [-5.469, 1.051, 19.111], [-3.255, 4.845, 18.694], [-1.499, 6.967, 20.572], [-3.401, 2.593, 20.664], [-4.409, 5.494, 22.144], [-5.185, -0.172, 22.255], [-1.56, 4.495, 22.64], [-6.346, -3.594, 22.233], [-5.691, 2.802, 22.662], [-2.172, 0.051, 21.817], [-3.043, 2.269, 24.114], [-1.698, 7.391, 23.811]]}, "structure_relaxed_in_r2scan": {"lattice_angstrom": [[-1.619, 8.415, 0.0], [-6.478, -5.61, 0.0], [-1.578, -5.689, 41.404]], "species": ["Ga", "Ga", "Ga", "Er", "Er", "Er", "O", "Zn", "Ga", "Ga", "Er", "O", "Zn", "Er", "Er", "O", "Er", "Zn", "Zn", "O", "O", "O", "O", "Er", "Er", "Zn", "Er", "Zn", "Zn", "O", "O", "O", "O", "O", "O", "O", "Zn", "Zn", "Zn", "Zn", "Zn", "Zn", "Zn", "O", "O", "O", "O", "O", "O", "O", "Zn", "Zn", "Zn", "Zn", "Zn", "Zn", "Zn", "O", "O", "O", "O", "O", "O", "O", "Zn", "Zn", "Zn", "Zn", "Zn", "Zn", "Zn", "O", "O", "O", "O", "O", "O", "O", "Zn", "Zn", "Zn", "Zn", "Zn", "Zn", "Zn", "O", "O", "O", "O", "O", "O", "O", "Zn", "Zn", "Zn", "Zn", "Zn", "Zn", "Zn", "O", "O", "O", "O", "O", "O", "O", "Zn", "Zn", "Zn", "Zn", "Zn", "Zn", "Zn", "Zn", "Zn", "Zn", "Zn", "Zn", "Zn", "O", "O", "O", "Zn", "O", "O", "O", "O", "Zn", "Zn", "Zn", "Zn", "Zn", "O", "Zn", "O", "Zn", "O", "O", "O", "O", "Er", "Er", "Er", "O", "Er", "O", "O", "O", "O", "O", "Ga", "O", "Er", "Er", "Er", "O", "Ga", "O", "Er", "Ga", "Er", "Er", "Er", "Ga", "Ga", "Ga", "Er", "Er", "Er", "Er", "Ga", "Er", "Ga", "Ga", "Er", "Er"], "cartesian_positions_angstrom": [[-6.553, -3.264, -16.876], [-2.327, -1.704, -16.81], [-5.766, 1.233, -16.249], [-1.656, 4.683, -16.106], [-2.862, 1.408, -16.097], [-5.092, 4.074, -16.153], [-3.212, 3.402, -15.199], [-7.551, 1.622, -14.672], [-5.375, -2.076, -14.769], [0.092, 1.167, -14.723], [-2.331, -1.15, -14.079], [-3.148, 0.836, -13.899], [-1.523, 5.313, -13.168], [-3.119, 2.901, -13.045], [-5.177, 0.431, -13.044], [-5.153, 2.601, -12.567], [-4.699, -3.811, -12.299], [-3.553, 5.628, -11.88], [-2.005, 7.56, -11.898], [-6.711, 0.37, -11.415], [-4.036, 0.529, -10.942], [-7.26, 3.178, -10.942], [-5.311, -2.291, -10.84], [-0.737, 4.216, -10.368], [-5.691, 1.883, -10.271], [-2.814, 1.974, -10.118], [-3.504, -1.312, -9.99], [-3.864, 4.229, -10.057], [-0.551, 1.298, -10.02], [-1.447, 4.579, -8.304], [-1.744, -0.996, -8.309], [-4.779, 4.63, -8.248], [-4.761, -1.019, -8.198], [-6.397, 1.787, -8.2], [-3.242, 1.784, -8.074], [-6.458, -3.878, -8.149], [-3.11, 5.575, -7.622], [-1.653, 8.234, -7.588], [-4.84, -2.939, -7.559], [-1.584, 2.719, -7.492], [-6.361, -0.071, -7.487], [-4.811, 2.808, -7.436], [-3.181, -0.028, -7.35], [-4.838, -2.86, -5.586], [-6.446, -0.038, -5.552], [-3.22, -0.047, -5.44], [-4.844, 2.786, -5.505], [0.01, -0.071, -5.608], [-1.589, 2.77, -5.542], [-3.188, 5.564, -5.638], [-6.449, -3.812, -4.915], [-1.597, 4.64, -4.899], [-4.854, -1.011, -4.884], [-6.47, 1.838, -4.897], [-1.577, -1.006, -4.89], [-3.214, 1.852, -4.88], [-4.816, 4.676, -4.906], [-6.478, -3.74, -2.929], [-1.619, 4.675, -2.929], [-4.858, -0.935, -2.929], [-6.478, 1.87, -2.929], [-1.619, -0.935, -2.929], [-3.239, 1.87, -2.929], [-4.858, 4.675, -2.929], [-4.858, -2.805, -2.296], [-6.478, 0.0, -2.296], [-3.239, 0.0, -2.296], [-4.858, 2.805, -2.296], [0.0, 0.0, -2.296], [-1.619, 2.805, -2.296], [-3.239, 5.61, -2.296], [-4.858, -2.805, -0.316], [-6.478, 0.0, -0.316], [-3.239, 0.0, -0.316], [-4.858, 2.805, -0.316], [0.0, 0.0, -0.316], [-1.619, 2.805, -0.316], [-3.239, 5.61, -0.316], [-6.478, -3.74, 0.316], [-1.619, 4.675, 0.316], [-4.858, -0.935, 0.316], [-6.478, 1.87, 0.316], [-1.619, -0.935, 0.316], [-3.239, 1.87, 0.316], [-4.858, 4.675, 0.316], [-6.478, -3.74, 2.296], [-1.619, 4.675, 2.296], [-4.858, -0.935, 2.296], [-6.478, 1.87, 2.296], [-1.619, -0.935, 2.296], [-3.239, 1.87, 2.296], [-4.858, 4.675, 2.296], [-4.858, -2.805, 2.929], [-6.478, 0.0, 2.929], [-3.239, 0.0, 2.929], [-4.858, 2.805, 2.929], [0.0, 0.0, 2.929], [-1.619, 2.805, 2.929], [-3.239, 5.61, 2.929], [-4.792, -2.911, 4.906], [-6.384, -0.033, 4.89], [-3.2, -0.033, 4.995], [-4.813, 2.796, 4.956], [0.02, -0.03, 4.927], [-1.559, 2.734, 4.947], [-3.092, 5.543, 4.866], [-6.408, -3.777, 5.816], [-1.512, 4.591, 5.743], [-4.816, -1.054, 5.339], [-6.444, 1.843, 5.314], [-1.578, -1.031, 5.417], [-3.193, 1.863, 5.624], [-4.729, 4.692, 5.728], [-3.736, 5.527, 7.894], [-7.017, -0.114, 7.918], [-6.773, -5.349, 7.988], [-5.385, -2.935, 8.118], [-5.11, 3.002, 8.002], [-1.817, 2.953, 8.046], [-3.497, 1.861, 7.705], [-6.748, 1.897, 8.482], [-5.346, 4.735, 8.934], [-3.584, 0.036, 8.432], [-5.279, -0.95, 8.667], [-1.867, -0.916, 8.585], [-2.164, 4.684, 8.91], [-7.01, -3.693, 9.177], [-6.787, 1.942, 10.423], [-4.829, 4.986, 10.755], [-1.84, -1.241, 10.544], [-5.399, -0.995, 10.615], [-2.252, 4.675, 10.809], [-3.508, -0.041, 11.0], [-7.466, -4.03, 10.972], [-5.399, 3.064, 11.385], [-3.968, 1.792, 11.518], [-6.938, 0.062, 11.336], [-8.375, 2.639, 11.503], [-4.733, -2.468, 11.743], [-2.245, 2.847, 11.676], [-1.572, 6.509, 13.083], [-6.531, 4.136, 13.015], [-3.622, -0.96, 13.149], [-3.991, 1.185, 13.485], [-2.347, 2.688, 13.932], [-6.754, -3.742, 13.894], [-2.121, 4.782, 14.215], [-6.828, 2.248, 14.258], [-1.721, -1.117, 14.201], [-4.08, -2.782, 14.392], [-5.206, 1.526, 15.008], [-4.105, 3.186, 15.36], [-3.798, 5.405, 15.51], [-5.968, -2.508, 15.625], [-0.54, 0.201, 15.682], [-1.537, 2.174, 16.006], [-4.697, -0.175, 16.689], [-7.036, 4.182, 16.631], [-3.244, 2.328, 17.221], [-1.798, 6.475, 17.678], [-3.351, -1.016, 18.989], [-7.171, -1.575, 19.438], [-6.394, 3.983, 18.594], [-1.258, 1.052, 19.451], [-5.701, 1.008, 18.817], [-3.506, 4.874, 18.812], [-1.502, 7.081, 20.547], [-3.663, 2.406, 20.498], [-4.526, 5.43, 21.93], [-5.261, -0.306, 22.056], [-1.659, 4.456, 22.3], [-6.422, -3.674, 22.145], [-5.822, 2.722, 22.482], [-2.269, -0.042, 21.772], [-3.104, 2.271, 23.77], [-1.746, 7.271, 23.758]]}}], "notes_on_the_results": {"notes": ["in cell 1 one or more of the contact's atoms have at least four O neighbours, as in their oxide, which the mixed layer's thickness can miss; the barrier is that of this reacted interface", "in cell 1 the two interfaces together hold much more O than the semiconductor's formula gives, as the search could add and remove atoms; a real contact with less O to draw on could have another barrier", "the relaxation of cell 1 stopped before it had settled, so those values aren't a fully relaxed interface's", "at electron barriers under 0.37 eV the Fermi level is inside r²SCAN's own conduction band, whose electrons may hold the barrier up", "in its cell the two crystals have mixed, so the interface isn't abrupt: the barrier there is that of the mixed layer found, and not of the contact's own crystal and face, and the interface energy includes the heat of that reaction, as far as this thin cell and short search let it go", "the search could add or remove atoms at the chemical potentials given, as if from a reservoir, and the interface energy includes what that gained; had the two crystals been their only source, with pure elements left over, the same cells would give −3.61 J/m², or less if those elements reacted in turn", "the learned potential has this contact's own cell up to 4% from r²SCAN's, so its choice of cells, and the strain energy that the interface energy rests on, are less sure"]}, "run_times": ["structure search with the learned potential PET-MAD (176 atoms): 869 s on 16 vCPUs (AMD EPYC).", "r²SCAN relaxation in our DFT code (176 atoms): 922 s on 16 vCPUs (AMD EPYC).", "r²SCAN single point in our DFT code (176 atoms): 1,409 s on 16 vCPUs (AMD EPYC)."]}